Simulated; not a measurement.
{"step": "Ru(Me-amd)(CO)* → Ru(CO)* + Me-amd*", "abbreviations": {"Me-amd": "N,N'-dimethylacetamidinate, C4H9N2"}, "face": "Ru(10-15)", "about": "Part of a network of reactions for the thermal atomic layer deposition of Ru on itself. The slab was cut from the crystal at rev-vdW-DF2's lattice (a = 2.711, c = 4.276 Å), and is 7.2 Å thick, with its lowest 50% of atoms held. It has narrow (0001) terraces, between steps of both close-packed sorts. In rev-vdW-DF2's tests of this slab with Cl, CO and an adatom, a finer k-mesh than the energies' moved an energy of adsorption by up to 0.01 eV (0.6%), a wider cell (where the site was the same) by 0.01 eV (0.6%), and more held layers by 0.13 eV (7.0%), where the percentages are of those energies' mean size.", "method": "Plane-wave PAW DFT in our DFT code. rev-vdW-DF2 made the structures and vibrations, from starts that learned potentials proposed, and r²SCAN+rVV10, optB88-vdW and RPBE are single points on those structures. optB88-vdW is close kin to rev-vdW-DF2, so their agreement shows little, and RPBE has no dispersion, so it binds large fragments too weakly. A star marks what is adsorbed. Each fragment is alone in its cell on a clean face, where a film that grows is crowded and rough. Energies are electronic, with no zero-point energy unless they say so. The slab is Ru80, with its lowest 40 atoms held, in a cell of 1.35 nm² by 25 Å, with a dipole correction. Its k-mesh is 2×2 shifted for structures and 3×3 for energies, which are extrapolated from a Gaussian smearing of 0.2 eV. Each energy had a search for lower electronic states. rev-vdW-DF2's also tested for a magnet, and the other methods have spin only where it found one. Wavenumbers are with the slab held still, so by the reduced mass the stretch of a bond to one of its atoms is too low, by up to about half where that atom is much the lighter. Reactants and products are each at their lowest found, and apart, from runs that aren't among those timed here. Atoms count as bonded within 1.22 times the sum of their covalent radii plus 0.1 Å, and hollows of different stacking aren't told apart.", "search": "The learned potential PET-MAD began 32 scans, and refined the lowest, which it also tried at 24 other places. Another learned potential climbed from 32 copies of the lowest tops. DFT tried 4 of the lowest paths, and a lower one may exist. Moves between sites and conformers are taken to be faster than the step. One calculator jumped between all these structures, which is the likely cause of any warning on its trajectory's energy.", "known_errors": ["Against 15 barriers of small molecules on Ru, Rh, Ir and NiAl, derived from measurements (three are those of functionals that match molecular beams, one of them RPBE), the mean absolute error was 0.41 eV (46% of the mean size) in rev-vdW-DF2, 0.50 (55%) in r²SCAN+rVV10, 0.35 (39%) in optB88-vdW and 0.16 (18%) in RPBE. On average rev-vdW-DF2 put the 7 from the gas 0.56 eV (77%) too low, the 5 splittings on the surface 0.29 eV (31%) too low and the 3 recombinations 0.28 eV (22%) too high. In rev-vdW-DF2, 29 differences between them of over 0.2 eV (0.87 on average) were 58% off, and 86% had the right sign. So rev-vdW-DF2 missed our pass mark (0.2 eV and 25%, with differences under 50% off and 85% right in sign). RPBE met it. Trends between faces are barely tested. No measured case had a halogen, a precursor or a large ligand, or was on Mo or a silicide.", "In all 26 whole reactions that were checked against tabulated enthalpies (of metal halides, carbonyls and RuO₄), all four methods put the way from the gaseous precursor to the film too far uphill, by a mean 1.6 to 1.9 eV a molecule (47% to 57% of the mean size). Their spread doesn't show this error, and how it's shared among the steps is unknown.", "A random 162 steps were searched again on PET-MAD alone, about three times as hard and from another seed. In rev-vdW-DF2 its top was over 0.1 eV lower (about 14% of a typical barrier) in 24, and that much higher in 11. Only 10 of the lower ones were converged saddles that lead to the products, and those were at most 0.5 eV lower.", "As a test of the program alone, VASP made r²SCAN+rVV10 single points on the same structures for 1099 steps of smaller fragments without spin. Its barriers differed from our DFT code's by a mean 0.004 eV (0.6% of their mean size), and by at most 0.03."], "outcome": "The top is a saddle that was converged on DFT's forces, with a negative curvature along its mode. DFT relaxations from its two sides gave the structures before and after it. Those could stop at 0.05 eV/Å, so either may be a shelf and no true minimum.", "top_above_the_reactants_eV": {"rev-vdW-DF2": 0.54, "r²SCAN+rVV10": 0.53, "optB88-vdW": 0.57, "RPBE": 0.61, "range": "0.08 eV, 14% of their mean size (0.04 eV without RPBE)"}, "reaction_energy_eV": {"rev-vdW-DF2": -0.27, "r²SCAN+rVV10": -0.31, "optB88-vdW": -0.25, "RPBE": -0.34, "range": "0.09 eV, 31% of their mean size (0.06 eV without RPBE)", "signs": "agree"}, "rates": {"about": "By transition-state theory, at kT/h over the highest in free energy of the top and the two sides, with no tunnelling, diffusion or count of equivalent paths. Where two fragments meet, a constant is per site, and is to be multiplied by both coverages. The adsorbate's atoms vibrate harmonically on a rigid slab, with imaginary modes and those under 50 cm⁻¹ raised to that, which understates the entropy of what is loosely bound.", "°C": [200, 300, 400], "forward": {"rev-vdW-DF2_zero_point_change_to_the_top_eV": -0.05, "rev-vdW-DF2_prefactor_over_the_top_at_300_°C_per_s": "8.9e+12", "log10_rate_constant_per_s": {"rev-vdW-DF2": [7.7, 8.6, 9.3], "r²SCAN+rVV10": [7.7, 8.7, 9.4], "optB88-vdW": [7.4, 8.4, 9.1], "RPBE": [6.9, 8.0, 8.8], "range": [0.8, 0.7, 0.6], "range_without_RPBE": [0.3, 0.3, 0.3]}}, "backward": {"rev-vdW-DF2_zero_point_change_to_the_top_eV": -0.01, "rev-vdW-DF2_prefactor_over_the_top_at_300_°C_per_s": "5.7e+12", "log10_rate_constant_per_s": {"rev-vdW-DF2": [4.2, 5.7, 6.8], "r²SCAN+rVV10": [3.9, 5.5, 6.6], "optB88-vdW": [4.1, 5.7, 6.8], "RPBE": [2.7, 4.5, 5.7], "range": [1.5, 1.2, 1.1], "range_without_RPBE": [0.3, 0.2, 0.2]}}}, "in_rev-vdW-DF2": {"apart": {"Ru(Me-amd)(CO)*": "Ru to 5 Ru; N to 1 Ru (×2); C to 1 Ru", "Ru(CO)*": "Ru to 5 Ru; C to 2 Ru", "Me-amd*": "N to 1 Ru (×2)"}, "along_the_path": {"before": {"eV_against_the_top_on_the_structures_mesh": -0.3, "parting_Ru1–N12_Å": 2.1, "bonded": "Ru to 5 Ru; N to 1 Ru (×2); C to 2 Ru"}, "top": {"eV_against_the_top_on_the_structures_mesh": 0.0, "parting_Ru1–N12_Å": 2.63, "bonded": "Ru to 5 Ru; N to 1 Ru (×2); C to 2 Ru"}, "after": {"eV_against_the_top_on_the_structures_mesh": -0.18, "parting_Ru1–N12_Å": 3.21, "bonded": "Ru to 5 Ru; N to 1 Ru; N to 2 Ru; C to 2 Ru"}}, "at_the_top": {"bonds_to_the_slab_Å": {"Ru1–Ru(s)": [2.47, 2.52, 2.59, 2.64, 2.68], "N6–Ru(s)": [2.05], "N12–Ru(s)": [2.18], "C17–Ru(s)": [2.22, 2.32]}, "own_bonds_Å": {"C2–N6": 1.46, "N6–C7": 1.32, "C7–C8": 1.51, "C7–N12": 1.37, "N12–C13": 1.48, "Ru1–C17": 1.99, "C17–O18": 1.19}, "bader_charge_e": -0.68, "bader_charges_e": {"Ru1": 0.2, "C2": 0.32, "N6": -1.11, "C7": 0.99, "C8": 0.01, "N12": -1.07, "C13": 0.29, "C17": 0.57, "O18": -1.08}, "work_function_eV": {"clean": 4.87, "with_it": 4.12}, "d_band_centre_of_the_bonded_atoms_when_clean_eV": -1.43, "largest_move_of_a_slab_atom_Å": 0.16, "wavenumbers_cm-1": "175i 45 68 78 83 96 111 127 139 164 166 185 216 223 231 270 275 294 352 414 417 506 537 614 798 940 996 1007 1061 1071 1085 1118 1122 1306 1353 1372 1377 1401 1408 1425 1425 1441 1455 1497 1711 2850 2902 2903 2945 2953 2972 2991 3023 3057", "structure_Å": "Ru1 0.00 0.00 0.55; C2 -4.12 -2.67 2.90; H3 -4.53 -2.24 3.83; H4 -4.93 -3.23 2.41; H5 -3.32 -3.38 3.15; N6 -3.65 -1.64 1.98; C7 -2.86 -0.67 2.41; C8 -2.44 -0.60 3.86; H9 -3.17 -0.03 4.46; H10 -2.38 -1.61 4.29; H11 -1.46 -0.12 3.97; N12 -2.42 0.28 1.53; C13 -1.94 1.54 2.14; H14 -1.80 2.31 1.37; H15 -0.96 1.43 2.65; H16 -2.67 1.93 2.87; C17 1.64 0.14 1.66; O18 2.11 0.23 2.75; Ru(s) -0.18 1.47 -1.49; Ru(s) 0.13 -1.38 -1.50; Ru(s) -2.32 -0.17 -0.61; Ru(s) 2.05 1.61 -0.10; Ru(s) 2.35 -1.03 -0.09; Ru(s) -4.27 -1.80 0.03"}}, "run_times": ["a search for a fragment's poses with the learned potential PET-MAD (98 atoms): 1,266 s on 16 vCPUs (AMD EPYC).", "a search for a step's saddles with the learned potential PET-MAD (98 atoms): 1,116 s on 16 vCPUs (AMD EPYC).", "rev-vdW-DF2 search for a saddle and its ends in our DFT code, with the learned potential PET-MAD choosing the steps, 2 runs (98 atoms): 823 to 1,290 s each on 16 vCPUs (AMD EPYC).", "rev-vdW-DF2 relaxation of a slab in our DFT code (80 atoms): 45 s on 16 vCPUs (AMD EPYC).", "rev-vdW-DF2 single point on a slab in our DFT code, with a search for lower electronic states, 3 runs (80 to 98 atoms): 31 to 665 s each on 16 vCPUs (AMD EPYC, Intel Xeon).", "r²SCAN+rVV10 single point on a slab in our DFT code, with a search for lower electronic states, 2 runs (80 to 98 atoms): 170 to 356 s each on 16 vCPUs (AMD EPYC, Intel Xeon).", "optB88-vdW single point on a slab in our DFT code, with a search for lower electronic states, 2 runs (80 to 98 atoms): 45 to 85 s each on 16 vCPUs (AMD EPYC).", "RPBE single point on a slab in our DFT code, with a search for lower electronic states, 2 runs (80 to 98 atoms): 39 to 112 s each on 16 vCPUs (AMD EPYC, Intel Xeon).", "searches for saddles and their ends with a learned potential, and not DFT (98 atoms): 52 s on one shared H100.", "rev-vdW-DF2 force constants of an adsorbate by finite differences in our DFT code, 3 runs (98 atoms): 1,093 to 1,344 s each on 16 vCPUs (AMD EPYC, Intel Xeon)."]}